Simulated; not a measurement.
{"formula": "PbVF6", "space_group": "P-1", "property": "refractive index and optical absorption", "method": {"name": "r²SCAN+U by independent particles, moved to HSE06's gap, without excitons, local fields, phonons or spin–orbit coupling", "program": "dft", "known_error": "We have no test on magnets, and in our tests on 54 other crystals with direct gaps over 1.2 eV, it missed the refractive index measured below the gap by 3% on average."}, "notes": ["The onsets share the error of HSE06's gap. In our tests on 44 magnetic insulators of 3d metals, HSE06 missed the measured gap, mostly an edge of absorption, by 0.7 eV on average, and was usually too wide.", "Coordinates of k are in the reciprocal axes of the conventional cell.", "The remaining notes are on the crystal's structure and ground state.", "In our tests on five chlorides and bromides, the gap in r²SCAN with a U was up to 1.5 eV too narrow. We have tested no fluoride, whose gap may be several eV too narrow.", "r²SCAN+U can choose the wrong magnetic order, or give one to a crystal that really has none.", "A U can give moments to a compound with one d electron that really has none, as it does the metal SrVO₃, and VO₂, whose ions really pair.", "With a U, an order of the d orbitals can distort a crystal far more than it really does."], "caution": "Some of these results are doubtful; see the notes after them.", "structure": {"cell": {"a": 4.86, "b": 5.485, "c": 5.556, "alpha": 94.6, "beta": 109.86, "gamma": 116.07}, "sites": [["Pb", "1a", 0, 0, 0], ["V", "1g", 0, 0.5, 0.5], ["F", "2i", 0.1331, 0.2832, 0.6901], ["F", "2i", 0.2025, 0.4756, 0.281], ["F", "2i", 0.3886, 0.8312, 0.7394]], "relaxed_in": "r²SCAN+U (U = 1 eV on V)", "starting_structure": "a calculated one, made by putting other elements into a structure from the Materials Project or the Crystallography Open Database and relaxing it with the learned potential PET-OMat"}, "values": {"refractive_index_at_long_wavelengths": 1.68, "electronic_permittivity": 2.82, "refractive_index_at_589_nm": 1.71, "refractive_index_at_589_nm_by_polarisation": {"nearly perpendicular to the bc plane": 1.68, "at 40° from b": 1.72, "at 44° from c": 1.73}, "birefringence_at_long_wavelengths": 0.041, "birefringence_at_589_nm": 0.051, "abbe_number": 29, "onset_of_direct_absorption_at_1_per_μm_eV": 3.14, "onset_above_band_gap_eV": 0.17, "onset_of_direct_absorption_at_10_per_μm_eV": 5.07, "direct_absorption_at_589_nm_per_μm": 0, "efficiency_of_an_ideal_solar_cell_0.5_μm_thick_by_direct_absorption_percent": 1.9}, "ground_state": {"method": "r²SCAN+U", "program": "dft", "energy_above_hull_meV_per_atom": 2, "magnetic_order": "ferromagnetic", "kind_of_order_is_decided_in_this_method": false}, "notes_on_the_results": {"notes": ["Every transition is moved up by 1.76 eV, which makes the least direct gap 3.11 eV, as in HSE06. The band gap in HSE06 is 2.96 eV, and without phonons nothing is absorbed between the two.", "The transition across r²SCAN+U's least direct gap, at the zone-boundary point k = (0.5, 0, 0), is forbidden or nearly so: its Kane energy 2|p|²/m is under 0.01 eV. No transition at that point up to 3.0 eV higher has a mean Kane energy of 1 eV.", "Some polarisation reaches 1 per μm at 3.12 eV, and at 3.31 eV all of them do, a spread of 0.19 eV. The first polarisation lies at 40° from c and the last at 35° from a, 81° apart.", "Up to 10 eV, the mean ε₂, smoothed by 0.1 eV, has 6 peaks, of which the lowest in energy and the most prominent are 0.27 at 3.3 eV, 2.9 at 7.3 eV, 4.2 at 9.2 eV and 4.3 at 9.7 eV.", "Sunlight (AM1.5G) offers 2.1 mA/cm² above the band gap of 2.96 eV, of which a film 500 nm thick on a mirror, with no reflection at its front, absorbs 0.8 by direct transitions. With only the radiative loss of a perfect absorber with that gap, a film's efficiency would be 1.9%. That is as uncertain as the absorption near the edge.", "The shift exceeds the gap that it corrects, so the strength of the absorption near the edge is uncertain. Where that absorption is strong, the index is uncertain too, even at long wavelengths. In a magnet one shift for all transitions is crude, and those within an ion's own shell, which colour many such crystals, are missing. If p, d or f levels of Pb form a band edge, spin–orbit coupling mixes them, which can brighten a weak or forbidden transition, though not one that parity forbids, and can shrink the spread between polarisations.", "The remaining notes are on the crystal's structure and ground state.", "The crystal's relaxation moved far from the starting structure.", "The crystal's relaxation began in space group R-3 with 8 atoms in the primitive cell, and didn't keep that symmetry.", "The magnetic order is undecided, since the lowest states are too close to rank with confidence.", "The gap depends on the order: in r²SCAN+U and on the same k-points, another state, with opposed spins and no net moment, has a gap that is 0.22 eV wider."]}, "run_times": {"this_property": ["HSE06 single point with band energies (8 atoms, 72 k-points, bands at 6 k-points, spin-polarised): 31 s on 16 vCPUs (AMD EPYC).", "r²SCAN+U single point with independent-particle optics (8 atoms, 336 k-points, 66 bands, k·p interpolation between the k-points, spin-polarised): 37 s on 16 vCPUs (AMD EPYC).", "r²SCAN+U single point with independent-particle optics (8 atoms, 336 k-points, 1 k-point for the optics, 17 empty bands, spin-polarised): 63 s on 16 vCPUs (Intel Xeon).", "Together these used 35 vCPU-minutes."]}}